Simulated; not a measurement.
{"formula": "BaP4O11", "space_group": "P2_1/c", "property": "refractive index and optical absorption", "method": {"name": "r²SCAN by independent particles, moved to HSE06's gap, without excitons, local fields, phonons or spin–orbit coupling", "program": "dft", "known_error": "In our tests on 54 crystals with direct gaps over 1.2 eV, it missed the refractive index measured below the gap by 3% on average, while Abbe numbers were about a quarter too high, and absorption near the edge was often only half the measured."}, "notes": ["The onsets share the error of HSE06's gap. In our tests on 19 crystals other than halides to which it gave over 6 eV, HSE06 missed the measured gap, mostly an edge of absorption, by 0.65 eV on average, and was usually too narrow.", "The remaining notes are on the crystal's structure and ground state.", "The gap in r²SCAN is typically 20 to 30% too narrow, by our tests."], "caution": "The crystal's structure or ground state is in some doubt; see the notes after the results.", "structure": {"cell": {"a": 9.377, "b": 12.836, "c": 13.034, "beta": 133.67}, "sites": [["Ba", "4e", 0.0379, 0.0178, 0.2688], ["P", "4e", 0.3391, 0.2119, 0.9199], ["P", "4e", 0.3831, 0.6657, 0.6108], ["P", "4e", 0.3882, 0.6676, 0.2748], ["P", "4e", 0.4964, 0.0008, 0.6922], ["O", "4e", 0.1919, 0.2042, 0.3435], ["O", "4e", 0.2141, 0.6108, 0.4842], ["O", "4e", 0.2225, 0.6141, 0.2401], ["O", "4e", 0.306, 0.5187, 0.0467], ["O", "4e", 0.287, 0.1005, 0.8943], ["O", "4e", 0.3104, 0.7495, 0.6557], ["O", "4e", 0.3173, 0.5217, 0.7697], ["O", "4e", 0.4585, 0.0963, 0.7552], ["O", "4e", 0.4814, 0.2373, 0.089], ["O", "4e", 0.4592, 0.0967, 0.2071], ["O", "4e", 0.5057, 0.7352, 0.5966]], "relaxed_in": "r²SCAN", "starting_structure": "a calculated one from the Materials Project"}, "values": {"refractive_index_at_long_wavelengths": 1.48, "electronic_permittivity": 2.19, "refractive_index_at_589_nm": 1.49, "refractive_index_at_589_nm_by_polarisation": {"along c": 1.47, "along b": 1.49, "perpendicular to the bc plane": 1.51}, "birefringence_at_long_wavelengths": 0.034, "birefringence_at_589_nm": 0.035, "abbe_number": 77, "onset_of_direct_absorption_at_1_per_μm_eV": 7.95, "onset_above_band_gap_eV": 0.81, "onset_of_direct_absorption_at_10_per_μm_eV": 9.04, "direct_absorption_at_589_nm_per_μm": 0, "efficiency_of_an_ideal_solar_cell_0.5_μm_thick_by_direct_absorption_percent": 0.0}, "ground_state": {"method": "r²SCAN", "program": "dft", "energy_above_hull_meV_per_atom": 5, "magnetic_order": "none"}, "notes_on_the_results": {"notes": ["Every transition is moved up by 1.05 eV, which makes the least direct gap 7.15 eV, as in HSE06. That is also its band gap.", "The transition across r²SCAN's least direct gap, at Γ, is forbidden or nearly so: its Kane energy 2|p|²/m is under 0.01 eV. The first transition at that point whose mean Kane energy is 1 eV or more lies 0.77 eV higher.", "Direct absorption that is under 1 per μm, but can still matter in a thick piece, begins at the least direct gap of 7.15 eV.", "Some polarisation reaches 1 per μm at 7.94 eV, and at 8.30 eV all of them do, a spread of 0.36 eV. The first polarisation lies at 3° from c and the last perpendicular to the bc plane, 90° apart.", "Up to 14 eV, the mean ε₂, smoothed by 0.1 eV, has a peak of 2.9 at 10.7 eV.", "The remaining notes are on the crystal's structure and ground state.", "Learned potentials relaxed some other structures of this formula and put them higher, and DFT didn't calculate them, so one may still be lower."]}, "run_times": {"this_property": ["HSE06 single point with band energies (64 atoms, 4 k-points, bands at 4 k-points): 44 s on 32 vCPUs (AMD EPYC).", "r²SCAN single point with independent-particle optics (64 atoms, 16 k-points, 8-point k-mesh for the optics, 453 bands, k·p interpolation between the k-points): 97 s on 16 vCPUs (AMD EPYC).", "r²SCAN single point with independent-particle optics (64 atoms, 16 k-points, 1 k-point for the optics, 168 empty bands): 46 s on 16 vCPUs (AMD EPYC).", "Together these used 62 vCPU-minutes."]}}